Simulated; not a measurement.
{"material": "amorphous Hf₀.₈Si₀.₂O₂ on Si₃Ge", "family": "amorphous insulators on silicon, germanium and other cubic channels", "design": {"channel": "Si3Ge", "host": "Hf", "guest": "Si", "share": 0.2, "nitrogen": 0}, "what": "one periodic stack of amorphous Hf₀.₈Si₀.₂O₂ and Si₃Ge(001), with two interfaces", "formula": "Hf32Ge24O96Si72", "method": "A stack is periodic, with two abrupt interfaces on Si₃Ge(001), and has no native oxide, interlayer, hydrogen or fixed charge. The insulator has just enough extra anions to take the electrons of the faces' cut bonds. The channel is an unstrained, ordered cell of eight atoms, and not a random alloy. The insulator was melted and quenched between the faces by the learned potential PET-MAD, with every mass set to 25 u, under restraints that keep the channel whole, its back bonds free of anions, the anions apart and the film unpolarised. Then r²SCAN relaxed it for up to about eight steps at one k-point, with the channel's inner planes held, and lined up the two sides by the potentials at their atoms. The insulator's edges are medians over 6 cells of the glass alone, which PET-MAD quenched and r²SCAN relaxed. They are from PBE0 with 1/ε∞ of exact exchange, in one snapshot of PET-MAD's zero-point and 300 K vibrations. The channel's edges are HSE06's at r²SCAN's lattice, with the valence edge raised as spin–orbit coupling raises r²SCAN's. The code is our DFT code, but for the channel's lattice and spin–orbit shift and the glass's ε∞, which are VASP's.", "check_against_measurements": {"summary": "This method failed its check, against internal photoemission from one group on 12 channels and photoemission from seven groups on silicon. Between channels, a change in the insulator's conduction edge over the channel's valence edge was 0.68 eV off (root mean square), where 0.5 was allowed and predicting no change gives 0.70. A change of insulator was 0.69 eV off for electrons, against 0.64, and 0.87 for holes, against 0.92. Without silica, both were about twice as far off as predicting no change. Against internal photoemission, the conduction edges of insulators other than silica lay 0.5 eV too low on silicon, on average, and 0.5 eV too high on germanium. Barriers for holes were 0.7 eV too high on average, and Al₂O₃'s and HfO₂'s on silicon 0.9 to 2.3 eV too high. Nine of the alloy channels weren't compared, SiGe among them. The channel's gap, which the barrier for electrons subtracts, is unchecked, as are the density, the permittivity and the bonds.", "properties": {}}, "caveats": ["The potential feels no long-range field, and it sets where the ions near the interface end up, and so the interface's dipole. Melting eight pairs again in r²SCAN moved their mean barriers by up to 0.7 eV, and the standard errors leave that out.", "A stack has a gap if r²SCAN gives it over 0.3 eV at its one k-point. The others are averaged in, and the mean is unsound if they are the majority.", "By our own rule, a cell is partly crystallised if its cations' strongest Bragg peak is over half a perfect crystal's. Glassy ones have 0.15 to 0.4 of it, and some lie between.", "The hybrid's gaps of these glasses can miss those of real films by about 2 eV either way. Silica's is 9.9 eV against a measured 8.9 (Afanas'ev and Stesmans, 2000)."], "against_photoemission": "This very pair wasn't compared. In the check's Hf₀.₇Si₀.₃O₂ on Si, the insulator's conduction edge over the channel's valence edge is 0.37 eV below the median of 2 series of measurements (whose values span 0.5 eV), and the barrier for holes is 1.20 eV above the median of 2 series of measurements (whose values span 0.6 eV). In the check's Hf₀.₉Si₀.₁O₂ on Si, the insulator's conduction edge over the channel's valence edge is 0.25 eV below one group's measured value, and the barrier for holes is 0.63 eV above one group's measured value. This design may miss by another amount.", "this_stack": {"electron_barrier_ev": 2.09, "hole_barrier_ev": 3.592, "r2scan_gap_at_one_k_point_ev": 1.008}, "mean_of_all_stacks": {"electron_barrier_ev": 2.032, "hole_barrier_ev": 3.651, "percent_with_a_gap": 100.0}, "partly_crystallised": false, "strongest_bragg_peak_of_the_cations": 0.291, "mean_atom_of_the_channel_faces": {"bonds_to_insulator_anions": 2.0, "bonds_to_insulator_cations": 0.0, "bonds_along_the_face": 0.0, "share_with_under_four_bonds": 0.0}, "largest_force_left_ev_angstrom": 0.098, "quench_ps": 13.8, "structure_from_learned_potential": {"lattice_angstrom": [[10.99, 0.0, 0.0], [0.0, 10.99, 0.0], [0.0, 0.0, 31.215]], "sites_fractional": [["Si", 0.9985, 0.9387, 0.4547], ["Si", 0.2599, 0.2559, 0.4321], ["Si", 0.028, 0.5243, 0.4393], ["Si", 0.2455, 0.7174, 0.4433], ["Si", 0.5308, 0.0093, 0.4394], ["Si", 0.7327, 0.2169, 0.4425], ["Si", 0.4696, 0.457, 0.4447], ["Si", 0.7634, 0.7687, 0.4438], ["Ge", 0.1206, 0.3756, 0.3936], ["Si", 0.3814, 0.1149, 0.3962], ["Ge", 0.1289, 0.8576, 0.3998], ["Si", 0.386, 0.616, 0.3994], ["Ge", 0.6246, 0.3636, 0.3999], ["Si", 0.8911, 0.1114, 0.4053], ["Ge", 0.6353, 0.873, 0.3941], ["Si", 0.8755, 0.6281, 0.3998], ["Si", 0.9944, 0.2431, 0.3541], ["Ge", 0.2483, 0.9947, 0.3536], ["Si", 0.9967, 0.7468, 0.3528], ["Ge", 0.2539, 0.5033, 0.3516], ["Si", 0.4988, 0.2464, 0.3522], ["Ge", 0.7613, 0.0059, 0.3529], ["Si", 0.5012, 0.7475, 0.3536], ["Ge", 0.7495, 0.4989, 0.3551], ["Si", 0.1236, 0.1264, 0.3081], ["Si", 0.3764, 0.3736, 0.3081], ["Si", 0.1236, 0.6264, 0.3081], ["Si", 0.3764, 0.8736, 0.3081], ["Si", 0.6236, 0.1264, 0.3081], ["Si", 0.8764, 0.3736, 0.3081], ["Si", 0.6236, 0.6264, 0.3081], ["Si", 0.8764, 0.8736, 0.3081], ["Si", 0.9986, 0.0014, 0.265], ["Si", 0.2514, 0.2486, 0.265], ["Si", 0.9986, 0.5014, 0.265], ["Si", 0.2514, 0.7486, 0.265], ["Si", 0.4986, 0.0014, 0.265], ["Si", 0.7514, 0.2486, 0.265], ["Si", 0.4986, 0.5014, 0.265], ["Si", 0.7514, 0.7486, 0.265], ["Ge", 0.1236, 0.3736, 0.221], ["Si", 0.3764, 0.1264, 0.221], ["Ge", 0.1236, 0.8736, 0.221], ["Si", 0.3764, 0.6264, 0.221], ["Ge", 0.6236, 0.3736, 0.221], ["Si", 0.8764, 0.1264, 0.221], ["Ge", 0.6236, 0.8736, 0.221], ["Si", 0.8764, 0.6264, 0.221], ["Si", 0.9986, 0.2486, 0.176], ["Ge", 0.2514, 0.0014, 0.176], ["Si", 0.9986, 0.7486, 0.176], ["Ge", 0.2514, 0.5014, 0.176], ["Si", 0.4986, 0.2486, 0.176], ["Ge", 0.7514, 0.0014, 0.176], ["Si", 0.4986, 0.7486, 0.176], ["Ge", 0.7514, 0.5014, 0.176], ["Si", 0.1236, 0.1264, 0.132], ["Si", 0.3764, 0.3736, 0.132], ["Si", 0.1236, 0.6264, 0.132], ["Si", 0.3764, 0.8736, 0.132], ["Si", 0.6236, 0.1264, 0.132], ["Si", 0.8764, 0.3736, 0.132], ["Si", 0.6236, 0.6264, 0.132], ["Si", 0.8764, 0.8736, 0.132], ["Si", 0.0028, 0.9959, 0.0892], ["Si", 0.2473, 0.2507, 0.0896], ["Si", 0.9977, 0.5014, 0.0881], ["Si", 0.2542, 0.7436, 0.0874], ["Si", 0.5017, 0.0011, 0.0874], ["Si", 0.7496, 0.2477, 0.0863], ["Si", 0.5027, 0.4964, 0.088], ["Si", 0.7468, 0.7534, 0.09], ["Ge", 0.1144, 0.3655, 0.0436], ["Si", 0.3713, 0.1269, 0.0469], ["Ge", 0.1213, 0.8621, 0.044], ["Si", 0.385, 0.6222, 0.0431], ["Ge", 0.6174, 0.3673, 0.0399], ["Si", 0.8818, 0.1207, 0.0454], ["Ge", 0.6294, 0.8764, 0.0419], ["Si", 0.8648, 0.6252, 0.0478], ["Si", 0.0163, 0.2171, 0.9985], ["Ge", 0.2359, 0.0094, 0.002], ["Si", 0.9726, 0.7536, 0.0032], ["Ge", 0.2692, 0.469, 0.0014], ["Si", 0.4732, 0.2511, 0.998], ["Ge", 0.7869, 0.9843, 0.9936], ["Si", 0.5259, 0.7305, 0.9999], ["Ge", 0.7339, 0.5167, 0.9966], ["O", 0.1207, 0.6825, 0.5498], ["O", 0.5564, 0.1382, 0.6938], ["Hf", 0.1575, 0.9668, 0.7699], ["Hf", 0.148, 0.6652, 0.6172], ["O", 0.465, 0.5298, 0.9149], ["O", 0.9451, 0.37, 0.5591], ["O", 0.3286, 0.1654, 0.6354], ["O", 0.1614, 0.3406, 0.6653], ["Hf", 0.4234, 0.7526, 0.6171], ["O", 0.0261, 0.6438, 0.9731], ["O", 0.5916, 0.1248, 0.841], ["O", 0.7473, 0.2639, 0.8886], ["O", 0.1343, 0.7159, 0.906], ["O", 0.745, 0.5614, 0.7372], ["O", 0.5652, 0.3896, 0.6624], ["O", 0.2464, 0.4156, 0.5304], ["O", 0.6476, 0.7296, 0.8685], ["O", 0.6271, 0.1155, 0.4548], ["O", 0.0982, 0.6252, 0.8094], ["O", 0.2516, 0.0442, 0.5539], ["Hf", 0.3566, 0.3948, 0.9027], ["O", 0.9829, 0.3214, 0.7381], ["Hf", 0.9295, 0.1368, 0.7105], ["O", 0.1191, 0.1188, 0.729], ["Hf", 0.4275, 0.0769, 0.8081], ["O", 0.5975, 0.0964, 0.6039], ["O", 0.671, 0.4794, 0.8578], ["O", 0.9804, 0.4765, 0.4852], ["O", 0.1038, 0.8081, 0.7446], ["O", 0.9916, 0.5987, 0.7337], ["O", 0.7823, 0.0645, 0.9425], ["O", 0.3715, 0.3476, 0.9735], ["Si", 0.2544, 0.292, 0.6274], ["Si", 0.8644, 0.0081, 0.8065], ["O", 0.5858, 0.7513, 0.7815], ["O", 0.6251, 0.6326, 0.9837], ["O", 0.7944, 0.8817, 0.7997], ["O", 0.8128, 0.7281, 0.6826], ["O", 0.5815, 0.9562, 0.8983], ["O", 0.8928, 0.8606, 0.9804], ["O", 0.7142, 0.3287, 0.7853], ["O", 0.2999, 0.7719, 0.4889], ["O", 0.2229, 0.2813, 0.8718], ["O", 0.3092, 0.626, 0.6445], ["Hf", 0.6508, 0.2451, 0.6489], ["Hf", 0.491, 0.9668, 0.7047], ["O", 0.1893, 0.1988, 0.4736], ["O", 0.774, 0.9342, 0.6258], ["Hf", 0.0902, 0.4251, 0.8415], ["O", 0.3554, 0.3996, 0.6166], ["O", 0.8867, 0.9635, 0.698], ["Hf", 0.4105, 0.0553, 0.5923], ["O", 0.5732, 0.0152, 0.7648], ["O", 0.0294, 0.7082, 0.6597], ["Hf", 0.9294, 0.1488, 0.8988], ["Si", 0.7904, 0.8791, 0.674], ["O", 0.9545, 0.2511, 0.9536], ["Hf", 0.4101, 0.9026, 0.9121], ["O", 0.5396, 0.6497, 0.6582], ["O", 0.4047, 0.2335, 0.5511], ["Hf", 0.2321, 0.221, 0.534], ["O", 0.3317, 0.384, 0.7186], ["Hf", 0.0874, 0.5007, 0.5361], ["O", 0.8187, 0.108, 0.7703], ["O", 0.0081, 0.9991, 0.8001], ["O", 0.4893, 0.5496, 0.735], ["O", 0.6546, 0.8947, 0.5565], ["Hf", 0.6495, 0.1766, 0.7513], ["Hf", 0.9772, 0.356, 0.6259], ["O", 0.4768, 0.6542, 0.5651], ["Hf", 0.1626, 0.2969, 0.7287], ["O", 0.2087, 0.5039, 0.9481], ["O", 0.3816, 0.7435, 0.8846], ["Hf", 0.2159, 0.8597, 0.537], ["O", 0.8737, 0.8585, 0.462], ["O", 0.2476, 0.6186, 0.7472], ["Hf", 0.8479, 0.4361, 0.7622], ["Hf", 0.4531, 0.4232, 0.5527], ["O", 0.2387, 0.8414, 0.8119], ["Hf", 0.3569, 0.481, 0.7748], ["O", 0.125, 0.1226, 0.9885], ["O", 0.2384, 0.8175, 0.602], ["O", 0.7922, 0.1029, 0.5599], ["O", 0.0889, 0.5003, 0.6018], ["O", 0.9709, 0.2992, 0.8667], ["O", 0.6558, 0.8748, 0.6968], ["Hf", 0.5899, 0.3168, 0.8367], ["O", 0.4939, 0.9298, 0.4809], ["O", 0.4927, 0.4878, 0.495], ["Si", 0.0938, 0.5939, 0.9305], ["O", 0.4971, 0.2777, 0.8941], ["O", 0.3633, 0.3528, 0.4488], ["Hf", 0.3996, 0.7902, 0.777], ["O", 0.2877, 0.9721, 0.9514], ["O", 0.3483, 0.0651, 0.8745], ["O", 0.235, 0.1128, 0.8104], ["O", 0.7883, 0.4786, 0.9455], ["O", 0.5448, 0.1602, 0.9663], ["O", 0.4135, 0.8839, 0.5614], ["Si", 0.9296, 0.6277, 0.685], ["Hf", 0.5423, 0.7971, 0.5213], ["Si", 0.2177, 0.133, 0.8634], ["O", 0.9119, 0.4713, 0.8196], ["O", 0.4889, 0.2427, 0.7822], ["O", 0.0944, 0.0831, 0.8851], ["O", 0.7635, 0.2317, 0.7016], ["O", 0.4617, 0.9019, 0.8258], ["O", 0.4652, 0.8097, 0.9635], ["Hf", 0.4288, 0.4974, 0.6742], ["O", 0.1425, 0.6132, 0.4572], ["Hf", 0.7815, 0.2844, 0.5499], ["O", 0.9765, 0.1948, 0.6556], ["Si", 0.1096, 0.6664, 0.7585], ["O", 0.1903, 0.3847, 0.7865], ["Hf", 0.2267, 0.698, 0.8527], ["Si", 0.7104, 0.004, 0.5848], ["Hf", 0.6435, 0.8725, 0.8338], ["O", 0.8327, 0.0463, 0.8559], ["O", 0.4426, 0.932, 0.6419], ["O", 0.4447, 0.4318, 0.833], ["O", 0.6157, 0.3609, 0.5636], ["Hf", 0.6261, 0.1304, 0.9094], ["O", 0.1506, 0.2651, 0.5906], ["O", 0.3485, 0.9805, 0.7515], ["O", 0.2374, 0.5118, 0.8664], ["Hf", 0.83, 0.4309, 0.8867], ["O", 0.7965, 0.3024, 0.6172], ["O", 0.3859, 0.6384, 0.8137], ["O", 0.6729, 0.7287, 0.4828], ["Hf", 0.6213, 0.6852, 0.7196], ["O", 0.0796, 0.9301, 0.4989], ["O", 0.008, 0.5129, 0.8986], ["O", 0.4453, 0.7897, 0.7159], ["O", 0.7759, 0.2786, 0.4868], ["Hf", 0.5217, 0.6044, 0.8628], ["O", 0.9102, 0.494, 0.665]]}, "structure_after_r2scan": {"lattice_angstrom": [[10.99, 0.0, 0.0], [0.0, 10.99, 0.0], [0.0, 0.0, 31.215]], "sites_fractional": [["Si", 0.9863, 0.9541, 0.4483], ["Si", 0.2593, 0.2575, 0.4316], ["Si", 0.0257, 0.524, 0.4372], ["Si", 0.2349, 0.7239, 0.4399], ["Si", 0.5283, 0.0087, 0.4394], ["Si", 0.7275, 0.2196, 0.4428], ["Si", 0.4672, 0.4602, 0.4442], ["Si", 0.7625, 0.7694, 0.4412], ["Ge", 0.12, 0.3753, 0.393], ["Si", 0.3796, 0.1147, 0.3968], ["Ge", 0.1217, 0.8638, 0.3973], ["Si", 0.3839, 0.6206, 0.4004], ["Ge", 0.6221, 0.3662, 0.4001], ["Si", 0.8859, 0.1184, 0.4049], ["Ge", 0.6302, 0.8729, 0.3935], ["Si", 0.8742, 0.6279, 0.3988], ["Si", 0.9939, 0.2436, 0.3532], ["Ge", 0.2486, 0.9962, 0.3526], ["Si", 0.995, 0.7458, 0.3515], ["Ge", 0.2546, 0.5045, 0.3516], ["Si", 0.4979, 0.2459, 0.3523], ["Ge", 0.7597, 0.0059, 0.3526], ["Si", 0.4993, 0.7468, 0.3527], ["Ge", 0.7487, 0.4984, 0.3543], ["Si", 0.1236, 0.1264, 0.3081], ["Si", 0.3764, 0.3736, 0.3081], ["Si", 0.1236, 0.6264, 0.3081], ["Si", 0.3764, 0.8736, 0.3081], ["Si", 0.6236, 0.1264, 0.3081], ["Si", 0.8764, 0.3736, 0.3081], ["Si", 0.6236, 0.6264, 0.3081], ["Si", 0.8764, 0.8736, 0.3081], ["Si", 0.9986, 0.0014, 0.265], ["Si", 0.2514, 0.2486, 0.265], ["Si", 0.9986, 0.5014, 0.265], ["Si", 0.2514, 0.7486, 0.265], ["Si", 0.4986, 0.0014, 0.265], ["Si", 0.7514, 0.2486, 0.265], ["Si", 0.4986, 0.5014, 0.265], ["Si", 0.7514, 0.7486, 0.265], ["Ge", 0.1236, 0.3736, 0.221], ["Si", 0.3764, 0.1264, 0.221], ["Ge", 0.1236, 0.8736, 0.221], ["Si", 0.3764, 0.6264, 0.221], ["Ge", 0.6236, 0.3736, 0.221], ["Si", 0.8764, 0.1264, 0.221], ["Ge", 0.6236, 0.8736, 0.221], ["Si", 0.8764, 0.6264, 0.221], ["Si", 0.9986, 0.2486, 0.176], ["Ge", 0.2514, 0.0014, 0.176], ["Si", 0.9986, 0.7486, 0.176], ["Ge", 0.2514, 0.5014, 0.176], ["Si", 0.4986, 0.2486, 0.176], ["Ge", 0.7514, 0.0014, 0.176], ["Si", 0.4986, 0.7486, 0.176], ["Ge", 0.7514, 0.5014, 0.176], ["Si", 0.1236, 0.1264, 0.132], ["Si", 0.3764, 0.3736, 0.132], ["Si", 0.1236, 0.6264, 0.132], ["Si", 0.3764, 0.8736, 0.132], ["Si", 0.6236, 0.1264, 0.132], ["Si", 0.8764, 0.3736, 0.132], ["Si", 0.6236, 0.6264, 0.132], ["Si", 0.8764, 0.8736, 0.132], ["Si", 0.0017, 0.9986, 0.0891], ["Si", 0.2441, 0.2538, 0.0898], ["Si", 0.9953, 0.5047, 0.0883], ["Si", 0.2516, 0.7487, 0.0877], ["Si", 0.4997, 0.0047, 0.0868], ["Si", 0.7492, 0.2504, 0.087], ["Si", 0.5004, 0.5028, 0.0885], ["Si", 0.7416, 0.7591, 0.089], ["Ge", 0.1142, 0.3728, 0.0431], ["Si", 0.3702, 0.1347, 0.0467], ["Ge", 0.1239, 0.871, 0.0432], ["Si", 0.3865, 0.635, 0.0432], ["Ge", 0.6231, 0.3797, 0.0419], ["Si", 0.8835, 0.1275, 0.0455], ["Ge", 0.6245, 0.8846, 0.0382], ["Si", 0.8673, 0.6353, 0.0482], ["Si", 0.0206, 0.2221, 0.9989], ["Ge", 0.239, 0.0179, 0.0009], ["Si", 0.9718, 0.7669, 0.0035], ["Ge", 0.2685, 0.486, 0.0049], ["Si", 0.471, 0.274, 0.0029], ["Ge", 0.788, 0.9955, 0.9934], ["Si", 0.5237, 0.7361, 0.9953], ["Ge", 0.7377, 0.5296, 0.9983], ["O", 0.1021, 0.6984, 0.5472], ["O", 0.5527, 0.1583, 0.6923], ["Hf", 0.1623, 0.9856, 0.7721], ["Hf", 0.1483, 0.682, 0.6144], ["O", 0.4725, 0.5598, 0.9087], ["O", 0.9438, 0.3899, 0.5588], ["O", 0.3214, 0.1799, 0.636], ["O", 0.1577, 0.3629, 0.6635], ["Hf", 0.4281, 0.7691, 0.6157], ["O", 0.0288, 0.6613, 0.9724], ["O", 0.5951, 0.1531, 0.8448], ["O", 0.7552, 0.2824, 0.8903], ["O", 0.1536, 0.7324, 0.9071], ["O", 0.7352, 0.5842, 0.7397], ["O", 0.5605, 0.4083, 0.6599], ["O", 0.2388, 0.4175, 0.5288], ["O", 0.6668, 0.7703, 0.8762], ["O", 0.6248, 0.1152, 0.4543], ["O", 0.0945, 0.6429, 0.8068], ["O", 0.2523, 0.0427, 0.5525], ["Hf", 0.36, 0.4299, 0.9073], ["O", 0.9736, 0.3533, 0.7365], ["Hf", 0.93, 0.161, 0.7106], ["O", 0.1155, 0.1509, 0.7321], ["Hf", 0.4296, 0.1086, 0.8107], ["O", 0.5944, 0.1068, 0.6028], ["O", 0.6908, 0.5045, 0.8591], ["O", 0.9788, 0.4742, 0.483], ["O", 0.1428, 0.8134, 0.7461], ["O", 0.9714, 0.6378, 0.7342], ["O", 0.7813, 0.0808, 0.9425], ["O", 0.3756, 0.3731, 0.9768], ["Si", 0.2472, 0.3043, 0.6269], ["Si", 0.8571, 0.0233, 0.8028], ["O", 0.5667, 0.724, 0.7948], ["O", 0.6259, 0.6379, 0.9819], ["O", 0.7688, 0.9074, 0.7978], ["O", 0.8129, 0.7522, 0.6795], ["O", 0.5759, 0.9903, 0.9082], ["O", 0.8911, 0.8709, 0.9789], ["O", 0.7169, 0.3541, 0.7842], ["O", 0.2763, 0.7905, 0.4852], ["O", 0.2269, 0.3004, 0.8763], ["O", 0.309, 0.6376, 0.64], ["Hf", 0.6473, 0.2645, 0.6461], ["Hf", 0.4873, 0.9888, 0.708], ["O", 0.1882, 0.2007, 0.4731], ["O", 0.7676, 0.9553, 0.6284], ["Hf", 0.1, 0.4329, 0.8437], ["O", 0.3504, 0.4088, 0.6136], ["O", 0.8832, 0.9863, 0.6997], ["Hf", 0.4071, 0.0628, 0.5948], ["O", 0.5694, 0.0504, 0.7656], ["O", 0.036, 0.7315, 0.6587], ["Hf", 0.9276, 0.1624, 0.9005], ["Si", 0.785, 0.9008, 0.6766], ["O", 0.9574, 0.2609, 0.9544], ["Hf", 0.4103, 0.9124, 0.9084], ["O", 0.532, 0.6722, 0.6615], ["O", 0.3979, 0.2347, 0.5493], ["Hf", 0.2237, 0.2204, 0.5339], ["O", 0.3375, 0.3862, 0.7169], ["Hf", 0.0832, 0.5104, 0.534], ["O", 0.8157, 0.1332, 0.7702], ["O", 0.9983, 0.0011, 0.7949], ["O", 0.4795, 0.5627, 0.7319], ["O", 0.6899, 0.9155, 0.5519], ["Hf", 0.6476, 0.2055, 0.7496], ["Hf", 0.9754, 0.3793, 0.6261], ["O", 0.494, 0.6773, 0.565], ["Hf", 0.1574, 0.3331, 0.7288], ["O", 0.2173, 0.525, 0.9499], ["O", 0.3965, 0.7589, 0.867], ["Hf", 0.186, 0.869, 0.531], ["O", 0.8678, 0.8668, 0.4566], ["O", 0.1961, 0.5639, 0.7341], ["Hf", 0.851, 0.4687, 0.7645], ["Hf", 0.4456, 0.415, 0.5516], ["O", 0.2389, 0.8807, 0.8201], ["Hf", 0.3564, 0.4913, 0.7731], ["O", 0.1258, 0.1267, 0.9852], ["O", 0.2498, 0.8225, 0.5928], ["O", 0.8008, 0.1275, 0.5652], ["O", 0.093, 0.5165, 0.5997], ["O", 0.9766, 0.3121, 0.8692], ["O", 0.6515, 0.8934, 0.7002], ["Hf", 0.5977, 0.3493, 0.8369], ["O", 0.4942, 0.9281, 0.4813], ["O", 0.4918, 0.485, 0.4951], ["Si", 0.104, 0.6141, 0.9316], ["O", 0.4995, 0.3144, 0.893], ["O", 0.3612, 0.3558, 0.4478], ["Hf", 0.41, 0.8202, 0.7898], ["O", 0.2935, 0.974, 0.9505], ["O", 0.3513, 0.0882, 0.8773], ["O", 0.2321, 0.1322, 0.8139], ["O", 0.7982, 0.4911, 0.9478], ["O", 0.5408, 0.1926, 0.9681], ["O", 0.4576, 0.9058, 0.5685], ["Si", 0.9293, 0.6567, 0.6831], ["Hf", 0.566, 0.813, 0.5242], ["Si", 0.2187, 0.1524, 0.8667], ["O", 0.9214, 0.4842, 0.8218], ["O", 0.4884, 0.272, 0.7855], ["O", 0.0935, 0.0985, 0.8862], ["O", 0.7602, 0.2483, 0.6989], ["O", 0.4888, 0.9412, 0.8324], ["O", 0.464, 0.7981, 0.9541], ["Hf", 0.4201, 0.5099, 0.6727], ["O", 0.1377, 0.6157, 0.4554], ["Hf", 0.7811, 0.3022, 0.5504], ["O", 0.9741, 0.2167, 0.6554], ["Si", 0.1105, 0.67, 0.7547], ["O", 0.1982, 0.386, 0.7904], ["Hf", 0.2192, 0.7135, 0.8485], ["Si", 0.7153, 0.0229, 0.5855], ["Hf", 0.6661, 0.9274, 0.8501], ["O", 0.8303, 0.0522, 0.8547], ["O", 0.4249, 0.946, 0.6477], ["O", 0.4746, 0.4827, 0.8245], ["O", 0.6087, 0.358, 0.5665], ["Hf", 0.6201, 0.1671, 0.9129], ["O", 0.1442, 0.2734, 0.59], ["O", 0.3503, 0.0069, 0.7566], ["O", 0.2469, 0.5289, 0.8651], ["Hf", 0.844, 0.4475, 0.8895], ["O", 0.795, 0.3315, 0.6176], ["O", 0.3269, 0.6608, 0.7949], ["O", 0.6814, 0.7306, 0.4827], ["Hf", 0.6057, 0.6995, 0.7234], ["O", 0.0597, 0.952, 0.4948], ["O", 0.0207, 0.5314, 0.8993], ["O", 0.4512, 0.8142, 0.7282], ["O", 0.7673, 0.2815, 0.4878], ["Hf", 0.5543, 0.6386, 0.8585], ["O", 0.9126, 0.5228, 0.6631]]}, "definitions": "The barrier for holes is the channel's valence edge less the insulator's, and that for electrons is the insulator's conduction edge less the channel's. By our own rule, the glass's valence edge passes over one filled level for every 20 anions, which in oxides usually puts it 0.2 to 0.7 eV under the highest, and with nitrogen can put it further. Its conduction edge passes over up to as many empty levels that are spread over fewer than ten atoms.", "run_times": ["r²SCAN and HSE06 on the channel's crystal in our DFT code (8 atoms): 120 s on 16 vCPUs (Intel Xeon).", "melt, quench and vibrations of the glass with PET-MAD, 6 runs (105 atoms): 2,193 to 2,435 s each on 4 vCPUs (AMD EPYC).", "r²SCAN relaxation of the glass in our DFT code, 6 runs (105 atoms): 224 to 977 s each on 16 vCPUs (AMD EPYC, Intel Xeon).", "levels of the glass in our DFT code, once with HSE06 and twice with dielectric-dependent PBE0, 6 runs (105 atoms): 405 to 776 s each on 16 vCPUs (AMD EPYC, Intel Xeon).", "melt and quench of the insulator on the channel with PET-MAD, 10 runs (224 atoms): 981 to 1,830 s each on 16 vCPUs (AMD EPYC).", "r²SCAN relaxation of the stack in our DFT code, 10 runs (224 atoms): 171 to 365 s each on 16 vCPUs (AMD EPYC, Intel Xeon)."]}